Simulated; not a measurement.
{"formula": "Sr3Ni4Ir2", "space_group": "C2/m", "property": "magnetic ground state among collinear orders", "method": {"name": "r²SCAN", "program": "dft", "known_error": "On metals of V to Ni other than oxides and halides in our tests, it told rightly whether a magnet has a net moment or is an antiferromagnet in 82 of 96, made strong magnets' net moments 14% too large on average, and gave moments to 13 of 22 that have no magnetic order. Its competing phases and elements may have used any of our builds. Put on one zero, their energies agreed within 0.13 meV per atom in nine of ten, but about one magnetic run in fifty ended in another state."}, "notes": ["The moments are spins alone, and a site's is that within a sphere whose radius is about 0.4 of its atom's shortest bond.", "A label such as Ni1 counts that element's sites, in the structure's order.", "The values with spin–orbit coupling rest on a further run, with no atom moved and the spins started along c. All the others leave it out.", "Plain r²SCAN's moments in the antiferromagnetic metals that we tested were about right where the measured ones are large, but 1 to 2 μB too high where those are about 2 μB or less. Plain r²SCAN also gives moments, small or large, to many metals that have no magnetic order."], "caution": "Some of these results are doubtful; see the notes after them.", "structure": {"cell": {"a": 10.621, "b": 4.224, "c": 8.307, "beta": 104.82}, "sites": [["Sr", "2a", 0, 0, 0], ["Sr", "4i", 0.3729, 0, 0.6225], ["Ni", "4i", 0.0889, 0, 0.6445], ["Ni", "4i", 0.2445, 0, 0.9168], ["Ir", "4i", 0.3291, 0, 0.2229]], "relaxed_in": "r²SCAN", "starting_structure": "a calculated one from the Alexandria database"}, "values": {"magnetic_order": "antiferromagnetic", "kind_of_order_is_decided_in_this_method": false, "net_moment_μB_per_formula_unit": 0.0, "site_moments_μB": {"Ni1": [0.33, -0.33], "Ni2": [0.26, -0.26], "Ir": [0.29, -0.29]}, "with_spin_orbit": {"sizes_of_spin_moments_μB": {"Ni": 0.26, "Ir": 0.26}}, "without_it_on_the_same_k_points": {"sizes_of_spin_moments_μB": {"Ni": 0.28, "Ir": 0.27}}, "list_of_orders": [{"order": "spins opposed in none of the Ir–Ni2 pairs at 2.47 Å, none of the Ni1–Ni1 pairs at 2.61 Å, none of the Ir–Ir pairs at 4.23 Å, 2/3 of the Ir–Ni1 pairs at 4.85 Å and all of the Ir–Ni2 pairs at 4.96 Å", "energy_meV_per_magnetic_atom": -0.4}, {"order": "parallel spins", "energy_meV_per_magnetic_atom": 0}, {"order": "the ground state's order (spins opposed in none of the Ir–Ni2 pairs at 2.47 Å, all of the Ni1–Ni1 pairs at 2.61 Å, none of the Ir–Ir pairs at 4.23 Å, 1/3 of the Ir–Ni1 pairs at 4.85 Å and all of the Ir–Ni2 pairs at 4.96 Å)", "energy_meV_per_magnetic_atom": 0.3}]}, "ground_state": {"method": "r²SCAN", "program": "dft", "energy_above_hull_meV_per_atom": 33}, "notes_on_the_results": {"notes": ["By their coarse meshes of k-points, the list's energies can be several meV off.", "The magnetic order is undecided, since the lowest states are too close to rank with confidence. One of them has a net moment of 1.5 μB per formula unit, and the values are for another. Spins are parallel out to 2.51 Å, and opposed in all of the Ni1–Ni1 pairs at 2.65 Å. DFT often gives a metal weak moments that the real one lacks, so this one's may not be real.", "This is the lowest state found from 39 collinear starts. The list's distances and energies, per Ni or Ir atom, are from rougher runs with fewer k-points, on the structure relaxed from parallel spins. With the two compared states relaxed and with the full k-points, this state lies 1.0 meV per Ni or Ir atom below parallel spins. The order that is lowest in the list ends 1.0 meV per Ni or Ir atom above this one. The list leaves out further states, from +1.1 up."]}}